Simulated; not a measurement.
{"formula": "Cr23C6", "space_group": "Fm-3m", "property": "relaxed structure and ground state", "method": {"name": "rVV10", "program": "VASP 6.6.1", "in_general": "The crystal is relaxed with density functional theory in VASP, a plane-wave PAW code, using rVV10, a nonlocal van der Waals functional, with spin. DFT starts from a learned potential's guess (PET-MAD or PET-OMat) where that lies near the starting structure, and from the starting structure too where the guess goes far. A few collinear magnetic orders are tried wherever a moment survives, and the relaxation keeps the starting symmetry unless such an order lowers it. All this is at 0 K, for perfectly ordered crystals, without zero-point energy, spin–orbit coupling or a Hubbard U. VASP gives the energies, forces and stresses, and our own optimiser moves the atoms and the cell, with the stress corrected for the finite cutoff."}, "values": {"volume_Å3_per_atom": 10.27, "density_g_per_cm3": 7.07, "formation_energy_eV_per_atom": -0.028, "band_gap_eV": 0.0, "magnetic_order": "none"}, "structure": {"cell": {"a": 10.599}, "sites": [["Cr", "4a", 0, 0, 0], ["Cr", "8c", 0.25, 0.25, 0.25], ["Cr", "32f", 0.381, 0.381, 0.381], ["Cr", "48h", 0, 0.1699, 0.1699], ["C", "24e", 0.2773, 0, 0]], "relaxed_in": "rVV10", "starting_structure": "a measured one from the Crystallography Open Database", "before_relaxation": {"space_group": "Fm-3m", "cell": {"a": 10.65}, "sites": [["Cr", "4a", 0, 0, 0], ["Cr", "8c", 0.25, 0.25, 0.25], ["Cr", "32f", 0.3809, 0.3809, 0.3809], ["Cr", "48h", 0, 0.1699, 0.1699], ["C", "24e", 0.2765, 0, 0]]}}, "measured": ["Measured at an unlisted temperature: a = 10.650 Å (Bowman et al., Acta Crystallographica B 28, 3102, 1972; COD 2107332). The relaxed volume is 1.4% smaller. In the measured cell, the relaxed fractional coordinates put every atom within 0.01 Å of its measured place."], "notes_on_the_results": {"notes": ["Relaxed Cr₂₃C₆: space group Fm-3m, 29 atoms in the primitive cell, 10.27 Å³ per atom, 7.07 g/cm³", "Neighbours: Cr1 has 12 Cr at 2.55 Å [cuboctahedron]. Cr2 has 16 Cr (4 at 2.40 and 12 at 2.91 Å). Cr3 has 3 C at 2.10 Å and 10 Cr (1 at 2.40, 3 at 2.52 and 6 at 2.62 Å). Cr4 has 2 C at 2.13 Å (155° apart) and 12 Cr at 2.40 to 2.91 Å. C has 8 Cr (4 at 2.10 and 4 at 2.13 Å) [CCr₈ square antiprism].", "Formation energy: −0.028 eV per atom, from antiferromagnetic bcc Cr (space group Im-3m) and graphite (space group P6_3/mmc).", "Magnetism: no moments. No lower state came from starting with parallel or opposed spins.", "Band gap (rVV10): none, so it is a metal. The density of states at the Fermi level, averaged over about 0.1 eV, is 0.72 per eV per atom."]}, "run_times": {"this_calculation": ["The learned potential PET-OMat, first guess at the structure, which DFT may not use (29 atoms): 7 s on 4 vCPUs (Intel Xeon).", "VASP, rVV10 single point, 20 runs: from 2.6 min (29 atoms, 5×5×5 k-mesh, light settings) to 91 min (58 atoms, 64 k-points, spin-polarised, light settings) on 32 vCPUs, summing to 5.0 h.", "The learned potential PET-OMat, finite-difference Hessian to precondition DFT's relaxation, 3 runs (29 atoms): 10 to 13 s each on 4 vCPUs (AMD EPYC), summing to 36 s.", "VASP, rVV10 relaxation, 3 runs (29 atoms, 4×4×4 k-mesh): from 7.7 min (3 steps) to 61 min (spin-polarised, 8 steps) on 32 vCPUs (AMD EPYC), summing to 2.1 h.", "VASP, rVV10 single point with band energies (29 atoms, 6×6×6 k-mesh, bands at 32 k-points): 29 min on 32 vCPUs (AMD EPYC).", "Together these used 245 vCPU-hours."]}}